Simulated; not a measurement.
{"formula": "Nb2FePdSn2", "space_group": "I-42d", "property": "second-order optical susceptibility", "method": {"name": "r²SCAN perturbation theory to third order, for the electrons at low frequency with the ions held", "program": "The DFT code, with our own scripts for the figures over directions", "known_error": "In our tests on CdTe, ZnGeP₂, GaAs and ZnO, whose gaps in r²SCAN are under 1.5 eV, the largest entries were 1.2, 1.2, 1.35 and 3.2 times those measured with infrared light (ZnO's by Zu et al., arXiv:2304.14532), and a smaller entry was far rougher."}, "notes": ["The response has local fields but no excitons, and keeps r²SCAN's own gap, which is about 0.7 eV on its k-mesh, though a mesh can miss the band edges.", "d is half of χ⁽²⁾, in Voigt's notation with x, y and z along a, b and c. Symmetry, and Kleinman's at low frequency, gives the entries that aren't listed, and all change sign in the inverted crystal.", "A powder's d is Kurtz and Perry's root mean square over orientations, which ignores phase matching. The largest d is a size, without its sign.", "A direction in square brackets is a lattice vector's.", "The values leave out spin–orbit coupling.", "The remaining notes are on the crystal's structure and ground state.", "r²SCAN puts the magnetic metals Cr, Fe and Co too low in energy beside many of their compounds, so one that has been made can seem unstable, most of all where that element is among its competing phases.", "In an intermetallic compound, boride, carbide or silicide of a transition metal, the gap in r²SCAN can be too wide as well as too narrow."], "values": {"powder_d_pm_per_V": 192, "largest_d_with_pump_and_harmonic_polarised_alike_pm_per_V": 263, "light_polarised_for_that_d": "along [221]", "d_pm_per_V": {"d14": -228}, "refractive_indices_for_light_polarised": {"across c": 4.963, "along c": 4.931}, "miller_ratio_pm_per_V": 0.015}, "structure": {"cell": {"a": 6.101, "c": 12.091}, "sites": [["Nb", "8d", 0.2289, 0.25, 0.125], ["Fe", "4a", 0, 0, 0], ["Pd", "4b", 0, 0, 0.5], ["Sn", "8d", 0.7554, 0.25, 0.125]], "relaxed_in": "r²SCAN", "starting_structure": "a calculated one from the Open Quantum Materials Database"}, "ground_state": {"method": "r²SCAN", "program": "dft", "energy_above_hull_meV_per_atom": 48, "magnetic_order": "none"}, "notes_on_the_results": {"notes": ["Miller's ratio is the powder's d over the cube of the mean linear susceptibility. The run bounds its own numerical error at 0.17 pm/V in an entry of d."]}, "run_times": {"this_property": ["r²SCAN DFPT Raman tensors and χ⁽²⁾ with their ground state (12 atoms, 4×4×4 k-mesh, 8×8×8 k-mesh for the density and further k-points of its own for the field's response): 11 min on 16 vCPUs (Intel Xeon)."]}}